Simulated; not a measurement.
{"material": "Pm-3m ScPt₃(111) on Pmmn Cu₃Sn(100)", "family": "joints between two conductors", "design": {"substrate": "Cu3Sn", "film": "ScPt3", "fit": 1}, "method": "One abrupt interface between two stoichiometric slabs in vacuum, at 0 K, with the film strained to the substrate. Indices are on the axes of each space group's standard setting. Each crystal was relaxed beforehand in r²SCAN+rVV10 in VASP. The learned potential PET-MAD ranked its faces and endings, and with D3 chose the arrangement, and but for magnetic metals and some other magnets set the film's thinning and inner displacements and each slab's far face, which DFT holds as they are. r²SCAN+rVV10 in our DFT code (PAW, 480 eV, dipole correction) relaxed up to 6 Å on each side of the interface, and the same atoms of each slab alone, for up to three pairs of endings. The values are those of the pair with the highest work of separation less the cost of its two cuts, which is the potential's less what the bare slabs gain in DFT.", "check_against_measurements": {"summary": "The works were compared with published values for 30 pairs. The 6 pairs of solid elements, whose values rest on estimated surface energies, were 0.27 J/m² off (root mean square), but the 24 of a metal on a carbide, nitride or boride, mostly measured as liquid drops and then raised by 28% (the median by which the solid metals' calculated surface energies exceed their liquids' measured surface tensions), were 1.3 J/m² too high on average, and their differences hardly beat predicting none (1.15 against 1.26 J/m²). The work functions of 41 faces, nearly all of elements, were 0.31 eV off, and 0.11 eV too low on average. Works between other compounds, and the distance, are unchecked. About a fifth of the library was added after this comparison: most of its magnets, ordered alloys and semimetals, every crystal of over 24 atoms, and those with Pr, Nd or a noble gas.", "properties": {"work of separation": {"bar": "missed, with an error in a change of 1.18 J/m², against a bar of 0.45 and 1.44 for predicting no change", "least_change_taken_as_resolved": "1.45 J/m²"}, "contact potential": {"bar": "missed, with an error in a change of 0.41 eV, against a bar of 0.30 and 0.82 for predicting no change", "least_change_taken_as_resolved": "0.45 eV"}}}, "warnings": ["Nothing tests how far the two crystals would react in time, or whether this interface could be grown. Other faces, endings or oxygen contents can give very different values."], "substrate": {"formula": "Cu3Sn", "space_group": "Pmmn", "lattice_lengths_A": [4.282, 5.459, 4.757], "face": "(100)", "cells_in_the_ending": 1, "outer_planes_before_relaxing": "Cu₃Sn, Cu₃Sn at 2.1 Å", "on_the_relaxed_bare_face": "each element's outermost atom lies at a depth of 0.0 Å for Sn and 0.3 Å for Cu", "bare_work_function_eV": 4.75}, "film": {"formula": "ScPt3", "space_group": "Pm-3m", "lattice_lengths_A": [3.973, 3.973, 3.973], "face": "(111)", "cells_in_the_ending": 1, "outer_planes_before_relaxing": "ScPt₃, ScPt₃ at 2.3 Å", "on_the_relaxed_bare_face": "each element's outermost atom lies at a depth of 0.0 Å for Sc and 0.1 Å for Pt", "note": "The lattice lengths are the unstrained crystal's, and the bare levels the strained film's.", "bare_work_function_eV": 4.99}, "fit": "2 cells of ScPt₃(111) on 2 of Cu₃Sn(100), with [10-1] along [010], in 51.9 Å² and 96 atoms; the film is strained by −2.3% and −2.8% in the plane and +2.1% along its normal", "values": {"work_of_separation_J_per_m2": 3.41, "shortest_distance_across_A": 2.63, "contact_potential_eV": 0.24}, "standard_errors": {}, "definitions": {"work_of_separation_J_per_m2": "The energy to part the interface into two relaxed slabs, with the film still strained.", "shortest_distance_across_A": "The shortest distance between an atom of the substrate and one of the film.", "contact_potential_eV": "The film's work function less the substrate's, on the bare faces that join."}, "search": ["the learned potential PET-MAD, with D3's dispersion, relaxed 32 placings, and has a work of separation of 3.55 J/m² for this one", "Cu₃Sn ends, before relaxing and in one cell of its face, in Cu₃Sn, Cu₃Sn at 2.1 Å", "ScPt₃ ends, before relaxing and in one cell of its face, in ScPt₃, ScPt₃ at 2.3 Å"], "other_endings": [], "bonding": "shortest distance across 2.63 Å (Pt–Cu, the film's atom first); contacts within 1.17 times their covalent radii and 0.7 Å of both atoms' shortest: Pt–Cu 25.0 per nm² at 2.63–2.78 Å, Pt–Sn 9.6 per nm² at 2.75–2.77 Å, Sc–Cu 9.6 per nm² at 2.85–2.95 Å, Sc–Sn 1.9 per nm² at 2.99 Å", "structure": {"cell_A": [[0.0, 5.459, 0.0], [-9.513, 0.0, 0.0], [0.0, 0.0, 38.4]], "symbols": "Cu Cu Cu Sn Cu Cu Cu Sn Cu Cu Cu Sn Cu Cu Cu Sn Cu Cu Cu Sn Cu Cu Cu Sn Cu Cu Cu Sn Cu Cu Cu Sn Cu Cu Cu Sn Cu Cu Cu Sn Cu Cu Cu Sn Cu Cu Cu Sn Sc Pt Pt Pt Sc Pt Pt Pt Sc Pt Pt Pt Sc Pt Pt Pt Sc Pt Pt Pt Sc Pt Pt Pt Sc Pt Pt Pt Sc Pt Pt Pt Sc Pt Pt Pt Sc Pt Pt Pt Sc Pt Pt Pt Sc Pt Pt Pt", "substrate_atoms": 48, "positions_from_the_learned_potential_A": [[-0.94, 0.0, 7.1], [-3.13, 1.41, 7.1], [-3.13, 4.05, 7.1], [-0.77, 2.73, 6.76], [-3.89, 2.73, 9.17], [-1.6, 1.42, 9.15], [-1.6, 4.04, 9.15], [-3.98, 0.0, 9.16], [-0.96, 5.46, 11.27], [-3.12, 1.39, 11.29], [-3.12, 4.07, 11.28], [-0.75, 2.73, 11.33], [-3.8, 2.73, 13.41], [-1.64, 1.34, 13.42], [-1.63, 4.12, 13.42], [-4.01, 0.0, 13.4], [-0.97, 5.46, 15.53], [-3.12, 1.38, 15.52], [-3.12, 4.07, 15.52], [-0.75, 2.73, 15.56], [-3.89, 2.73, 17.64], [-1.64, 1.38, 17.67], [-1.64, 4.08, 17.67], [-4.0, 5.46, 17.61], [-5.69, 0.0, 7.1], [-7.88, 1.41, 7.1], [-7.89, 4.05, 7.1], [-5.52, 2.73, 6.76], [-8.65, 2.73, 9.17], [-6.36, 1.42, 9.15], [-6.36, 4.04, 9.15], [-8.73, 0.0, 9.16], [-5.71, 5.46, 11.27], [-7.87, 1.39, 11.29], [-7.87, 4.07, 11.28], [-5.51, 2.73, 11.33], [-8.56, 2.73, 13.42], [-6.4, 1.34, 13.42], [-6.4, 4.13, 13.41], [-8.76, 5.46, 13.41], [-5.75, 0.0, 15.54], [-7.87, 1.4, 15.53], [-7.87, 4.06, 15.53], [-5.51, 2.73, 15.52], [-8.61, 2.73, 17.67], [-6.37, 1.4, 17.69], [-6.37, 4.06, 17.69], [-8.75, 0.0, 17.62], [-8.76, 5.46, 31.64], [-6.4, 1.38, 31.56], [-8.74, 2.73, 31.57], [-6.4, 4.07, 31.57], [-7.18, 2.73, 29.29], [-0.05, 1.36, 29.24], [-7.19, 5.46, 29.24], [-0.05, 4.09, 29.24], [-0.85, 2.73, 26.93], [-7.98, 4.09, 26.93], [-0.85, 5.46, 26.93], [-7.98, 1.36, 26.93], [-8.77, 5.46, 24.59], [-6.4, 1.36, 24.59], [-8.77, 2.73, 24.59], [-6.4, 4.09, 24.59], [-7.18, 2.73, 22.23], [-0.05, 1.36, 22.26], [-7.2, 5.46, 22.28], [-0.05, 4.09, 22.26], [-0.85, 2.73, 20.04], [-7.98, 4.09, 19.88], [-0.85, 5.46, 19.86], [-7.99, 1.37, 19.88], [-4.01, 2.73, 31.64], [-1.64, 4.11, 31.56], [-3.99, 5.46, 31.57], [-1.64, 1.34, 31.57], [-2.43, 5.46, 29.29], [-4.8, 4.09, 29.24], [-2.43, 2.73, 29.24], [-4.81, 1.36, 29.24], [-5.6, 5.46, 26.93], [-3.22, 1.36, 26.93], [-5.6, 2.73, 26.93], [-3.22, 4.09, 26.93], [-4.02, 2.73, 24.59], [-1.64, 4.09, 24.59], [-4.02, 5.46, 24.59], [-1.64, 1.36, 24.59], [-2.44, 5.46, 22.22], [-4.81, 4.09, 22.27], [-2.43, 2.73, 22.26], [-4.81, 1.37, 22.27], [-5.64, 5.46, 20.11], [-3.24, 1.38, 19.87], [-5.59, 2.73, 19.85], [-3.24, 4.08, 19.87]], "relaxed_positions_A": [[-0.94, 0.0, 7.1], [-3.13, 1.41, 7.1], [-3.13, 4.05, 7.1], [-0.77, 2.73, 6.76], [-3.89, 2.73, 9.17], [-1.6, 1.42, 9.15], [-1.6, 4.04, 9.15], [-3.98, 0.0, 9.16], [-0.96, 5.46, 11.27], [-3.12, 1.39, 11.29], [-3.12, 4.07, 11.28], [-0.75, 2.73, 11.33], [-3.79, 2.73, 13.44], [-1.64, 1.34, 13.44], [-1.64, 4.12, 13.44], [-4.02, -0.0, 13.42], [-0.95, 5.46, 15.57], [-3.11, 1.38, 15.56], [-3.11, 4.08, 15.56], [-0.75, 2.73, 15.6], [-3.89, 2.73, 17.7], [-1.65, 1.37, 17.74], [-1.65, 4.09, 17.74], [-4.0, 5.46, 17.67], [-5.69, 0.0, 7.1], [-7.88, 1.41, 7.1], [-7.89, 4.05, 7.1], [-5.52, 2.73, 6.76], [-8.65, 2.73, 9.17], [-6.36, 1.42, 9.15], [-6.36, 4.04, 9.15], [-8.73, 0.0, 9.16], [-5.71, 5.46, 11.27], [-7.87, 1.39, 11.29], [-7.87, 4.07, 11.28], [-5.51, 2.73, 11.33], [-8.56, 2.73, 13.43], [-6.4, 1.33, 13.43], [-6.4, 4.13, 13.43], [-8.77, 5.46, 13.42], [-5.74, -0.0, 15.61], [-7.88, 1.39, 15.57], [-7.88, 4.07, 15.57], [-5.52, 2.73, 15.55], [-8.61, 2.73, 17.74], [-6.38, 1.42, 17.75], [-6.38, 4.04, 17.75], [-8.75, -0.0, 17.67], [-8.76, 5.46, 31.7], [-6.39, 1.38, 31.62], [-8.74, 2.73, 31.63], [-6.39, 4.08, 31.63], [-7.18, 2.73, 29.34], [-0.05, 1.36, 29.3], [-7.19, 5.46, 29.3], [-0.05, 4.1, 29.3], [-0.84, 2.73, 26.99], [-7.98, 4.09, 26.99], [-0.84, 5.46, 26.99], [-7.98, 1.36, 26.99], [-8.77, 5.46, 24.65], [-6.39, 1.36, 24.64], [-8.77, 2.73, 24.65], [-6.39, 4.09, 24.65], [-7.19, 2.73, 22.28], [-0.06, 1.36, 22.31], [-7.21, 5.46, 22.33], [-0.06, 4.1, 22.31], [-0.85, 2.73, 20.11], [-7.99, 4.09, 19.93], [-0.86, 5.46, 19.91], [-7.99, 1.37, 19.93], [-4.01, 2.73, 31.7], [-1.64, 4.11, 31.62], [-3.98, 5.46, 31.63], [-1.64, 1.35, 31.63], [-2.42, 5.46, 29.34], [-4.8, 4.09, 29.3], [-2.43, 2.73, 29.3], [-4.8, 1.37, 29.3], [-5.6, 5.46, 26.99], [-3.22, 1.36, 26.99], [-5.6, 2.73, 26.99], [-3.22, 4.09, 26.99], [-4.02, 2.73, 24.65], [-1.64, 4.09, 24.64], [-4.02, 5.46, 24.65], [-1.64, 1.36, 24.65], [-2.44, 5.46, 22.28], [-4.81, 4.09, 22.32], [-2.44, 2.73, 22.31], [-4.81, 1.37, 22.32], [-5.64, 5.46, 20.17], [-3.24, 1.38, 19.92], [-5.6, 2.73, 19.9], [-3.24, 4.08, 19.92]], "largest_force_eV_per_A": 0.016}, "run_times": ["structure search with the learned potential PET-MAD and D3 (96 atoms): 157 s on 16 vCPUs (AMD EPYC).", "r²SCAN+rVV10 relaxation of a slab in our DFT code, 3 runs (48 to 96 atoms): 63 to 360 s each on 16 vCPUs (AMD EPYC, Intel Xeon).", "r²SCAN+rVV10 single point of a slab in our DFT code, 3 runs (48 to 96 atoms): 60 to 762 s each on 16 vCPUs (AMD EPYC, Intel Xeon)."]}